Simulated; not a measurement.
{"formula": "NiSb(PO4)2", "space_group": "P2_1/m", "property": "lattice thermal conductivity", "of": {"temperature_K": 300}, "method": {"name": "harmonic phonons by finite displacements in r²SCAN+U", "program": "Our DFT code for the forces and phonopy 4.13 for the interpolation, with our own scripts for the force constants and sums", "known_error": "In our tests of r²SCAN, 11 of 136 crystals with a measured structure had an imaginary mode, and in 7 crystals whose lowest mode was at 20i to 73i cm⁻¹, VASP's lay within 9 cm⁻¹ of it."}, "notes": ["Its magnetic state has less symmetry than its space group, as has any distortion that comes with it, which can split modes, and where it makes two kinds of one named point, the softer is listed.", "Wavevectors q are in the reciprocal axes of the conventional cell.", "The values leave out spin–orbit coupling.", "The remaining notes are on the crystal's structure and ground state.", "In our tests on oxides of divalent Mn or Ni, the gap in r²SCAN with a U was mostly too narrow, by up to 1.8 eV.", "r²SCAN+U can choose the wrong magnetic order, or give one to a crystal that really has none."], "caution": "Some of these results are doubtful; see the notes after them.", "values": {"conductivity_W_per_m_K": null}, "structure": {"cell": {"a": 4.794, "b": 6.113, "c": 9.815, "beta": 93.14}, "sites": [["Ni", "2e", 0.0892, 0.25, 0.2261], ["Sb", "2e", 0.4214, 0.25, 0.714], ["P", "2e", 0.6506, 0.25, 0.4112], ["P", "2e", 0.8763, 0.25, 0.9106], ["O", "2e", 0.1883, 0.25, 0.882], ["O", "2e", 0.3372, 0.25, 0.392], ["O", "2e", 0.7348, 0.25, 0.5646], ["O", "2e", 0.8418, 0.25, 0.0607], ["O", "4f", 0.282, 0.5552, 0.1668], ["O", "4f", 0.209, 0.5553, 0.6627]], "relaxed_in": "r²SCAN+U (U = 2.4 eV on Ni)", "starting_structure": "a calculated one from the Materials Project"}, "ground_state": {"method": "r²SCAN+U", "program": "our DFT code", "energy_above_hull_meV_per_atom": 118, "magnetic_order": "antiferromagnetic"}, "notes_on_the_results": {"notes": ["No conductivity was calculated, since the Boltzmann equation needs every phonon to be real.", "There are imaginary modes at 4 of the 8 wavevectors that were calculated. The lowest calculated mode is 191i cm⁻¹ at q = (1/2, 1/2, 0). It has 89% of its kinetic energy on O. O moves furthest. So the crystal would distort at 0 K, unless zero-point motion prevents it. Heat can make such a structure stable, which harmonic phonons can't show.", "The remaining notes are on the crystal's structure and ground state.", "In its magnetic order, a distortion strains the crystal by up to 0.2% and shifts atoms by up to 0.03 Å, which is averaged out in the structure that is given."]}, "run_times": {"this_property": ["Our DFT code, r²SCAN+U single point, 334 runs (spin-polarised): from 1.8 min (48 atoms, 120 k-points) to 20 min (96 atoms, 60 k-points) on 16 vCPUs, summing to 50 h.", "Our DFT code, PBEsol+U single point, 3 runs (48 atoms, spin-polarised): from 15 s (18 k-points) to 1.8 min (150 k-points) on 16 vCPUs (Intel Xeon), summing to 2.4 min.", "Our DFT code, PBEsol+U search for the lowest filling of the orbitals (48 atoms, 6 k-points, spin-polarised, light settings): 6.8 min on 4 vCPUs (Intel Xeon).", "Our DFT code, PBEsol+U relaxation (48 atoms, 64 k-points, spin-polarised, 7 steps): 2.0 min on 16 vCPUs (Intel Xeon).", "Our DFT code, PBEsol+U single point with band energies (48 atoms, 150 k-points, bands at 245 k-points, spin-polarised): 6.0 min on 16 vCPUs (Intel Xeon).", "phonopy, phonon spectrum and thermal properties from given force constants (24 atoms): 5 s on 4 vCPUs (AMD EPYC).", "phonopy, phonon density of states from given force constants (24 atoms): 3 s on 4 vCPUs (AMD EPYC).", "Together these used 796 vCPU-hours."]}}